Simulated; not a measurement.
{"film": "amorphous In–Ga–Zn oxide (In:Ga:Zn = 2:1:1)", "defect": "one added H", "method": "Plane-wave PAW DFT in VASP 6.6.1, with the potentials In_d, Ga_d_GW, Zn, O and H, at 450 eV, in a periodic amorphous cell of about 72 metal atoms, made self-consistent at the one k-point (¼, ¼, ¼). Each run begins with a rough one in PBEsol, which in a charged cell gives a BRMIX warning, as it starts from neutral atoms. Every run is a single point at a structure that r²SCAN relaxed in our DFT code, in a cell that a learned potential had quenched. A defect's structure is a minimum from a search about one site. It needn't be the lowest there, nor its charge the stable one. The cell has one defect for about 100 O, and a uniform background cancels any charge. Its O are matched to the perfect film's by the least movement, which also names any vacant site, and a distance from the defect is from the nearest of that site and its H. r²SCAN and LAK are meta-GGAs, and HSE06 is a screened hybrid. A shift is a core electron's binding energy, as XPS sees it, less its element's mean in the perfect cell. An initial-state shift has no hole, and is that of the depth of r²SCAN's 1s level, for the metals too. A shift with the hole comes from the cost in total energy of taking an electron from one atom's O 1s, In 3d, Ga 2p or Zn 2p shell and out of the cell, while the valence electrons relax, without spin, and the atoms and the other core electrons are held. That cost less the 1s level's depth is set against its mean over eight O, or two atoms of that metal, drawn at random from the perfect cell, and the difference is added to the initial-state shift. A defect's cell is aligned with the perfect one on the levels of the half of the atoms that lie furthest from the defect. The atoms described are any hydroxyl's O, the nearest metal to any H on metal and, where electrons are trapped, the nearby metal or pair of metals whose spheres gain most s electrons in r²SCAN. Beside an H, those must also match the metals that hold the electrons in our DFT code. If that leaves no O or no metal, the most changed one is added, which is that within 4 Å whose 1s level the defect moves most, up or down. In, Ga and Zn count as bonded to O within 2.65, 2.35 and 2.5 Å, and to H within 2.45, 2.2 and 2.25, and H to O within 1.3.", "film's_making": "The film is modelled by 8 cubic, periodic and stoichiometric cells of 171 atoms, with no surface and no hydrogen of their own. A learned potential cooled each from a melt, at 10 K/ps from 1,900 to 700 K, at no pressure. r²SCAN relaxed the cells to zero pressure, though a cube keeps a shear stress of about 1 GPa, and aged them: it put a vacancy (neutral, and +2) or a proton at each O, or a hydride beside each metal atom, relaxed, undid that and relaxed again, and kept any form that was over 0.04 eV lower with no O–O or metal–metal bond. A wider search can still find lower ones. A sputtered or ALD film isn't made so, and its structure may differ.", "known_errors": "An initial-state shift can have the wrong sign beside a defect: in our first 450 or so defects, r²SCAN's hole added 0.4 to 1.0 eV at a hydroxyl, and took 0.3 to 1.0 eV from a metal with trapped electrons, 0.2 ± 0.1 from a hydride's metal and 0.1 ± 0.2 from an O beside a vacancy. Beside a charged defect that was alone, with no free carriers, the shifts would be roughly 0.2 eV higher for each positive charge and lower for each negative one, which can be 100% of them, and that isn't added. The few drawn atoms leave the zero of the shifts with a hole unsure by about 0.04 eV, or 8% of a shift of 0.5 eV. In five defects' cells, a cutoff of 600 eV or four k-points moved r²SCAN's shifts by at most 0.01 eV, or 2% of their mean size. Between gases, such shifts were within about 5% of those of PySCF with all electrons, though each metal had only two or three gases. No larger cell was tried, and no second code has repeated a film.", "lab_check": "Against hydroxyls' measured O 1s shifts in eight crystalline hydroxides and oxyhydroxides, r²SCAN's were 14% (0.16 eV) off on average, mostly too small, which passes our bar of 25%. LAK's and HSE06's were 12% off. In amorphous InGaZnO₄, ZnGa₂O₄ and ZnAl₂O₄, seven separations of O 1s from a metal's line, less the same in that metal's own oxide, were 92% (0.23 eV) off in r²SCAN, which misses that bar, though the sources themselves scatter by 0.1 to 0.3 eV. The shifts of metal–metal bonds in GaSe and InSe had the right sign and were 33% too small, but are too few for a test. No shift at a vacancy or a hydride was checked.", "series": "XPS shifts: added H atoms in amorphous In–Ga–Zn oxide (In:Ga:Zn = 2:1:1)", "cell": {"name": "cell 6, site 108", "atoms_with_no_defect": "In36 Ga18 Zn18 O99", "side_Å": 13.0, "film's_density_g/cm³": 6.1}, "charge": "+1", "hydrogen_is": "a hydroxyl", "atoms_within_4_Å_of_the_defect_or_described_below,_by_their_numbers_in_this_cell,_xyz_in_Å": "H 171: 0.00 0.00 0.00; O 81: -0.23 -0.46 0.86; O 129: 0.35 0.35 -1.52; Ga 43: -1.34 -0.07 -2.09; Zn 66: 1.55 -0.44 1.99; In 32: -1.53 -2.22 0.52; Zn 69: 2.19 -0.65 -1.69; O 153: -1.83 -1.77 -1.56; In 15: -1.22 0.36 2.74; O 135: 1.22 2.84 0.35; In 3: 1.33 2.17 -1.81; O 108: -2.12 1.80 1.54; O 103: -2.50 1.24 -1.59; O 166: 1.73 -2.40 -1.24; O 98: 0.75 0.88 3.19; Zn 54: -0.66 3.26 0.82; O 111: 3.05 0.99 -1.48; Ga 41: -3.30 1.56 0.08; O 142: -1.35 -1.89 2.82; O 86: 1.88 -2.32 2.17; O 79: -0.06 -3.63 0.78; Ga 44: 2.31 -2.98 0.42; Zn 56: 1.49 2.59 2.39; O 115: 3.34 0.35 1.85", "about_this_form": ["The film doesn't go back once this defect is undone, so its changes include a lasting rearrangement."], "atoms": [{"line": "O 1s of atom 81", "is": "a hydroxyl's O", "neighbours_(and_how_many_O_each_metal_has)": "Zn at 2.10 Å (4 O), In at 2.21 Å (5 O), In at 2.28 Å (5 O); H at 1.007 Å", "from_the_defect_Å": 1.01, "in_the_perfect_film": "Ga at 1.89 Å (4 O), In at 2.09 Å (5 O), In at 2.11 Å (5 O)", "moved_from_there_Å": 0.92, "initial-state_shift_in_r²SCAN_eV": 0.7, "of_which_the_change_from_the_perfect_film_eV": 1.12, "shift_with_the_hole_eV": {"r²SCAN": 1.12, "LAK": 1.24, "HSE06": 1.14}}, {"line": "In 3d of atom 32", "is": "the most changed metal within 4 Å", "neighbours": "O at 2.05, 2.07, 2.15, 2.21 and 2.33 Å; nearest metal In at 3.16 Å", "from_the_defect_Å": 2.75, "in_the_perfect_film": "O at 2.04, 2.05, 2.09, 2.21 and 2.42 Å; nearest metal Ga at 2.99 Å", "moved_from_there_Å": 0.28, "initial-state_shift_in_r²SCAN_eV": 0.34, "of_which_the_change_from_the_perfect_film_eV": 0.43, "shift_with_the_hole_eV": {"r²SCAN": 0.35, "LAK": 0.36, "HSE06": 0.38}}], "other_atoms_within_4_Å": {"columns": "the atom (and its neighbours), its distance from the defect in Å, its initial-state shift in r²SCAN, and the change in that from the perfect film, in eV", "rows": ["O 129 (InGaZn, was InGa2Zn) 1.59 -0.08 0.05", "Ga 43 (4 O) 2.48 0.16 0.39", "Zn 66 (4 O) 2.56 0.28 0.02", "Zn 69 (4 O) 2.85 -0.06 0.06", "O 153 (In2GaZn) 2.99 0.49 0.44", "In 15 (5 O) 3.02 0.16 0.42", "O 135 (InZn3) 3.11 0.14 -0.03", "In 3 (6 O) 3.13 -0.28 -0.06", "O 108 (InGaZn2) 3.17 0.42 0.28", "O 103 (InGa2) 3.21 0.48 0.31", "O 166 (GaZn2) 3.21 -0.31 0.03", "O 98 (InZn3) 3.39 0.25 0.16", "Zn 54 (4 O) 3.42 0.24 0.13", "O 111 (In2Zn) 3.54 -0.18 -0.04", "Ga 41 (5 O) 3.65 0.54 0.21", "O 142 (In4) 3.66 -0.02 0.21", "O 86 (InGaZn2) 3.69 0.19 -0.03", "O 79 (In3) 3.71 -0.10 0.05", "Ga 44 (4 O) 3.80 -0.20 0.05", "Zn 56 (4 O) 3.83 0.05 0.07", "O 115 (In3Zn) 3.83 0.43 0.15"]}, "initial-state_shifts_in_r²SCAN_of_the_cell's_98_O_other_than_a_hydroxyl's": {"mean_change_from_the_perfect_film_of_the_12_within_4_Å_eV": 0.13, "greatest_eV": {"here": 0.85, "at_the_same_sites_in_the_perfect_film": 0.85}, "number_over_+0.8_eV": {"here": 1, "at_the_same_sites_in_the_perfect_film": 1}}, "rough_addition_to_the_shifts_beside_the_defect_if_it_were_alone,_with_no_background_or_free_carriers,_as_a_point_charge_in_the_film's_calculated_static_permittivity_eV": 0.19, "mean_seconds_for_one_hole_on_16_vCPUs,_with_the_last_two_starting_from_r²SCAN's_orbitals": {"the start in PBEsol": 270, "r²SCAN": 412, "LAK": 640, "HSE06": 3046}, "run_times": ["r²SCAN ground state, with core levels and field gradients, in VASP, 2 runs (171 to 172 atoms): 471 to 719 s each on 16 vCPUs (AMD EPYC).", "single points with a core hole in r²SCAN, then LAK, then HSE06, in VASP, 2 runs (172 atoms): 3,912 to 4,828 s each on 16 vCPUs (AMD EPYC).", "LAK ground state, with core levels and field gradients, in VASP (172 atoms): 538 s on 16 vCPUs (AMD EPYC).", "HSE06 ground state, with core levels and field gradients, in VASP (172 atoms): 3,930 s on 16 vCPUs (Intel Xeon)."]}